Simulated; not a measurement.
{"formula": "FeIr5", "space_group": "P4/mmm", "property": "magnetic moments under pressure", "method": {"name": "r²SCAN, from cells of slightly less and more volume with the shape and atoms relaxed, at 0 K", "program": "dft", "known_error": "In our tests of r²SCAN on three strongly magnetic metals, the net moment's fall with pressure was within 12% of the measured one in two of them, but three times too small in YFe₂, and in 29 crystals whose d ln m/d ln V was 1 or more, another meta-GGA found no magnetic order in half, and typically differed by a factor of two in the rest."}, "notes": ["The values leave out spin–orbit coupling.", "The remaining notes are on the crystal's structure and ground state.", "r²SCAN puts the magnetic metals Cr, Fe and Co too low in energy beside many of their compounds, so one that has been made can seem unstable, most of all where that element is among its competing phases.", "r²SCAN can give a metal moments that are too large, or that the real one lacks, and can choose the wrong order."], "caution": "The crystal's structure or ground state is in some doubt; see the notes after the results.", "structure": {"cell": {"a": 2.72, "c": 11.243}, "sites": [["Fe", "1a", 0, 0, 0], ["Ir", "1d", 0.5, 0.5, 0.5], ["Ir", "2g", 0, 0, 0.3295], ["Ir", "2h", 0.5, 0.5, 0.1581]], "relaxed_in": "r²SCAN", "starting_structure": "a calculated one from the Alexandria database"}, "values": {"log_moment_slope_with_log_volume": 1.23, "hydrostatic_bulk_modulus_GPa": 323}, "ground_state": {"method": "r²SCAN", "program": "dft", "energy_above_hull_meV_per_atom": 41, "magnetic_order": "antiferromagnetic"}, "notes_on_the_results": {"notes": ["With 2% less and more volume (steps of 0.02 in ln V), and the shape and atoms relaxed, in the same magnetic order, the pressure changes by +6.79 and −6.14 GPa, which is a bulk modulus of 323 GPa. Each 1% of volume changes a by 0.32% and c by 0.36%.", "The integral of the spin density's size, which is 0.61 μB per atom, changes by −2.54% when squeezed and by +2.37% when stretched, so d ln m/d ln V is 1.23.", "The remaining notes are on the crystal's structure and ground state.", "Another structure of this formula, one from Alexandria in space group Cmmm, lies 19 meV per atom below the crystal."]}, "run_times": {"this_property": ["r²SCAN relaxation in a fixed cell, 5 runs (12 atoms, 486 k-points, spin-polarised): from 22 s (2 steps) to 34 s (3 steps) on 16 vCPUs (AMD EPYC), summing to 2.3 min."]}}